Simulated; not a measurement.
{"formula": "RhPdBi6", "space_group": "C2/m", "property": "plasma frequency and Fermi velocity", "method": {"name": "r²SCAN+rVV10", "program": "The DFT code and BoltzTraP2 26.3.1", "known_error": "In our tests on 28 metals, its plasma frequencies missed the measured ones by 13% in the median and were mostly too high, most of all in the magnets Fe and FeSn, at 1.7 and 2.6 times the measured."}, "notes": ["BoltzTraP2 interpolated the bands from 1025 irreducible k-points. The sums over the Fermi surface are at 300 K, without spin–orbit coupling. The plasma frequency is Drude's, unscreened. All electrons are taken to have one mean free path λ, which isn't calculated. Correlations that make electrons heavier are left out."], "structure": {"cell": {"a": 13.738, "b": 9.736, "c": 9.746, "beta": 134.82}, "sites": [["Rh", "4e", 0.25, 0.25, 0], ["Pd", "4f", 0.25, 0.25, 0.5], ["Bi", "4i", 0.1561, 0, 0.3149], ["Bi", "4i", 0.1681, 0, 0.0124], ["Bi", "8j", 0.0025, 0.3423, 0.8403], ["Bi", "8j", 0.1574, 0.1625, 0.6608]], "relaxed_in": "r²SCAN+rVV10", "starting_structure": "a calculated one from the Alexandria database"}, "values": {"plasma_frequency_eV": 2.57, "rms_fermi_velocity_1e5_m_per_s": 4.26, "resistivity_times_mean_free_path_1e-16_ohm_m2": 33.7, "lowest_plasma_frequency_eV": 2.45, "highest_plasma_frequency_eV": 2.66, "resistivity_times_mean_free_path_along_best_axis_1e-16_ohm_m2": 32.0, "resistivity_times_mean_free_path_along_worst_axis_1e-16_ohm_m2": 36.2}, "ground_state": {"method": "r²SCAN+rVV10", "program": "dft", "energy_above_hull_meV_per_atom": 29, "magnetic_order": "none"}, "notes_on_the_results": {"notes": ["The plasma frequency is 2.66 eV at 16° from the normal to the ab plane, 2.59 along b and 2.45 at 16° from a, with a root mean square of 2.57. On their own k-mesh, these sums have 0.40 states per eV and atom at the Fermi level.", "The resistivity times λ is 32.0 × 10⁻¹⁶ Ω m² at 8° from the normal to the ab plane, 33.0 along b and 36.2 at 8° from a, with a harmonic mean of 33.7."]}, "run_times": {"this_property": ["r²SCAN+rVV10 single point with band energies, 8 runs (16 atoms, 105 k-points): from 30 s (bands at 55 k-points) to 4.0 min (bands at 320 k-points) on 16 vCPUs, summing to 14 min.", "BoltzTraP2, band interpolation and Boltzmann transport, 4 runs (16 atoms, 6 bands): from 2 s (55 irreducible k-points) to 7 s (1,025 irreducible k-points) on 4 vCPUs (AMD EPYC), summing to 15 s.", "Together these used 3.8 vCPU-hours."]}}